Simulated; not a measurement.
{"formula": "C11H9BrCl2O2", "space_group": "P-1", "property": "relaxed structure and formation energy", "method": {"name": "r²SCAN+rVV10", "program": "dft", "known_error": "On molecular and organic crystals with hydrogen in our tests, none with a Hubbard U, it put 14 formation energies 0.1 eV per atom below their measured enthalpies, and made volumes 5% too small, on average. Its competing phases and elements may have used any of our builds. Put on one zero, their energies agreed within 0.13 meV per atom in nine of ten, but about one magnetic run in fifty ended in another state."}, "notes": ["The hull is built from a list of measured and predicted phases of these elements, in the same method. Most of those were relaxed by a learned potential and then loosely by DFT, which in a few left the potential's cell as it was.", "The formation energy leaves out zero-point energy, which matters with so much hydrogen.", "The cohesive energy is relative to free atoms, and not to free molecules.", "An organic compound can lie far above the hull and still keep, since its bonds change only over high barriers.", "The groups are judged by their atoms' distances, and leave out bonds to metals.", "A label such as C1 counts that element's sites, in the structure's order.", "The formation energy is relative to graphite, H₂ molecules, O₂ molecules, solid Br₂ and Cl₂ molecules.", "Our list of phases has no other structure of this formula, so none was compared.", "In a crystal of molecules, the gap in r²SCAN+rVV10 was typically 35 to 45% narrower than by G₀W₀ in our tests."], "values": {"formation_energy_eV_per_atom": -0.197, "energy_above_hull_meV_per_atom": 238, "cohesive_energy_eV_per_atom": 4.82, "band_gap_eV": 2.79, "gap_is_direct": false, "least_direct_gap_eV": 2.83, "density_g_per_cm3": 1.88, "volume_Å3_per_atom": 11.43, "magnetic_order": "none", "covalent_groups_of_non_metals_per_formula_unit": {"C11H9BrCl2O2": 1}, "dimensions_of_bonding": 0, "is_polar": false, "nearest_neighbours_Å": {"C–H": 1.08, "C–O": 1.22, "C–C": 1.35, "C–Cl": 1.73, "C–Br": 2.0}, "neighbours": {"C1": "2 H at 1.09 Å (111° apart), 1 C at 1.48 Å and 1 Br at 2.00 Å (C–C–Br 113°)", "C2": "3 H at 1.09 Å and 1 O at 1.44 Å", "C3 and C7": "3 C at 1.35 to 1.49 Å", "C4": "2 O at 1.22 and 1.34 Å (123° apart) and 1 C at 1.49 Å", "C5, C6, C8 and C11": "1 H at 1.08 to 1.09 Å and 2 C at 1.35 to 1.45 Å (C–C–C 118 to 129°)", "C9 and C10": "2 C at 1.38 to 1.41 Å (122 to 123° apart) and 1 Cl at 1.73 Å", "H1, H2, H3, H4, H5, H6, H7, H8 and H9": "1 C at 1.08 to 1.09 Å", "O1": "2 C at 1.34 and 1.44 Å (115° apart)", "O2": "1 C at 1.22 Å", "Br": "1 C at 2.00 Å", "Cl1 and Cl2": "1 C at 1.73 Å"}, "lowest_mixture_of_other_formulas": [{"formula": "C", "share_of_atoms": 0.42}, {"formula": "(H3O)Br", "space_group": "R3m", "share_of_atoms": 0.2, "formation_energy_eV_per_atom": -0.827, "structure_is_from": "the Materials Project"}, {"formula": "(H3O)Cl", "space_group": "R3m", "share_of_atoms": 0.2, "formation_energy_eV_per_atom": -0.969, "structure_is_from": "the Materials Project"}, {"formula": "CH4", "space_group": "I-43m", "share_of_atoms": 0.1, "formation_energy_eV_per_atom": -0.258, "structure_is_from": "the Materials Project"}, {"formula": "HCl", "space_group": "Cmc2_1", "share_of_atoms": 0.08, "formation_energy_eV_per_atom": -0.632, "structure_is_from": "the Materials Project"}], "energy_above_that_mixture_meV_per_atom": 238}, "structure": {"cell": {"a": 7.583, "b": 8.787, "c": 9.185, "alpha": 77.68, "beta": 87.94, "gamma": 72.97}, "sites": [["C", "2i", 0.0319, 0.2834, 0.1698], ["C", "2i", 0.1006, 0.6583, 0.3477], ["C", "2i", 0.1731, 0.3622, 0.1065], ["C", "2i", 0.1947, 0.5, 0.167], ["C", "2i", 0.2701, 0.0472, 0.9789], ["C", "2i", 0.2775, 0.3282, 0.9882], ["C", "2i", 0.2915, 0.1993, 0.9091], ["C", "2i", 0.3, 0.9198, 0.9059], ["C", "2i", 0.344, 0.2161, 0.7591], ["C", "2i", 0.352, 0.9435, 0.7583], ["C", "2i", 0.3739, 0.0911, 0.6832], ["H", "2i", -0.0134, 0.2234, 0.0929], ["H", "2i", 0.0186, 0.6536, 0.4471], ["H", "2i", 0.0424, 0.7717, 0.2668], ["H", "2i", 0.0851, 0.6336, 0.7891], ["H", "2i", 0.2429, 0.6479, 0.3746], ["H", "2i", 0.241, 0.0244, 0.0965], ["H", "2i", 0.2908, 0.8021, 0.9651], ["H", "2i", 0.3629, 0.4077, 0.9479], ["H", "2i", 0.4126, 0.1097, 0.5678], ["O", "2i", 0.0931, 0.5217, 0.2872], ["O", "2i", 0.2907, 0.5859, 0.1139], ["Br", "2i", 0.1241, 0.1065, 0.3499], ["Cl", "2i", 0.3667, 0.4002, 0.6596], ["Cl", "2i", 0.3955, 0.7839, 0.6667]], "relaxed_in": "r²SCAN+rVV10", "before_relaxation": {"source": "a measured one from the Crystallography Open Database", "space_group": "P-1", "cell": {"a": 7.917, "b": 8.803, "c": 9.359, "alpha": 78.37, "beta": 86.6, "gamma": 73.53}, "sites": [["C", "2i", 0.0395, 0.2785, 0.1709], ["C", "2i", 0.103, 0.6546, 0.348], ["C", "2i", 0.175, 0.3592, 0.1064], ["C", "2i", 0.1931, 0.4985, 0.165], ["C", "2i", 0.2787, 0.0411, 0.9774], ["C", "2i", 0.2786, 0.3231, 0.9924], ["C", "2i", 0.2948, 0.1937, 0.9122], ["C", "2i", 0.3057, 0.9177, 0.9021], ["C", "2i", 0.3424, 0.2123, 0.764], ["C", "2i", 0.3509, 0.9437, 0.7576], ["C", "2i", 0.3696, 0.0905, 0.6868], ["H", "2i", 0.0034, 0.2295, 0.0983], ["H", "2i", 0.0324, 0.6564, 0.4349], ["H", "2i", 0.0585, 0.7534, 0.2792], ["H", "2i", 0.063, 0.641, 0.8029], ["H", "2i", 0.2227, 0.6438, 0.3718], ["H", "2i", 0.2484, 0.0224, 0.0756], ["H", "2i", 0.2935, 0.8175, 0.9487], ["H", "2i", 0.3505, 0.3903, 0.9597], ["H", "2i", 0.4001, 0.1071, 0.5885], ["O", "2i", 0.0964, 0.5191, 0.2845], ["O", "2i", 0.2835, 0.5836, 0.1128], ["Br", "2i", 0.1245, 0.1122, 0.3443], ["Cl", "2i", 0.3666, 0.3964, 0.6711], ["Cl", "2i", 0.3899, 0.7878, 0.6621]]}}, "measured": ["Measured at an unlisted temperature: a = 7.917 Å, b = 8.803 Å, c = 9.359 Å, α = 78.37°, β = 86.60° and γ = 73.53° (Swaminathan et al., Acta Crystallographica E, 2013; COD 2237658). The relaxed volume is 6.7% smaller. In the measured cell, the relaxed fractional coordinates put every atom but H within 0.11 Å of its measured place, and every H within 0.22 Å. A measured place of H is often rough, above all where it was found with X-rays, which hardly see H and put it too near the atom that it is bonded to."], "notes_on_the_results": {"notes": ["DFT reaches this structure both by itself and after a learned potential has taken the relaxation's first steps. No distortion of lower symmetry was looked for, except any that an order of spins or orbitals brings, so the crystal may be unstable against one.", "Its volume ends 7% smaller than in the measured structure from which it began. The calculation leaves out thermal and zero-point expansion.", "The strongest bonds, judged by their lengths, form separate C₁₁H₉O₂BrCl₂ groups, and the shortest contact between those is H–O at 2.09 Å. Between atoms other than H it is C–O at 3.16 Å.", "No moments survive from a start with parallel spins.", "The band gap is indirect, from the zone-boundary point k = (0.5, 0, 0) to a point near k = (0.14, 0.13, 0.33). The least direct gap lies at a point near k = (0.33, 0.25, 0.33). Here k is in the reciprocal axes of the conventional cell."]}, "run_times": {"relaxation_and_ground_state": ["The learned potential PET-MAD, first guess at the structure, which DFT may not use (50 atoms): 25 s on 4 vCPUs (Intel Xeon).", "r²SCAN+rVV10 single point, 2 runs (50 atoms, 18 k-points, spin-polarised): 17 to 20 s each on 16 vCPUs (AMD EPYC).", "r²SCAN+rVV10 relaxation, 5 runs (50 atoms): from 11 s (18 k-points, 2 steps) to 36 s (18 k-points, 15 steps) on 16 vCPUs (AMD EPYC), summing to 1.9 min.", "r²SCAN+rVV10 single point with band energies, 2 runs (50 atoms, 18 k-points): 17 s (bands at 54 k-points) and 22 s (bands at 62 k-points) on 16 vCPUs (AMD EPYC).", "Together these used 52 vCPU-minutes."]}}